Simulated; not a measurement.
{"formula": "C7H7NO3", "space_group": "P-1", "property": "spin–orbit splittings at the band edges", "method": {"name": "r²SCAN with spin–orbit coupling", "program": "dft", "known_error": "In our tests on 11 semiconductors with no atom heavier than tellurium, r²SCAN's split-off energies were typically 5% under the measured ones (in Carrier and Wei, arXiv:cond-mat/0403409), while its gaps are usually too narrow, and its spin splittings have had only one test against measurement (Sakano et al., arXiv:1205.3005)."}, "notes": ["The bands, and so the gap, were made self-consistent with spin–orbit coupling, with no atom moved.", "The crystal has an inversion, which with time reversal keeps every level twofold, so no band's spins are split.", "Coordinates of k are in the reciprocal axes of the conventional cell.", "The remaining notes are on the crystal's structure and ground state.", "In a crystal of molecules, the gap in r²SCAN+rVV10 was typically 35 to 45% narrower than by G₀W₀ in our tests."], "values": {"r²SCAN_gap_without_the_coupling_eV": 2.19, "r²SCAN_gap_with_the_coupling_eV": 2.19, "valence_top_at": "zone-boundary point k = (0, 0, 0.5)", "conduction_bottom_at": "near k = (0.46, 0.21, −0.54)", "valence_spin_splitting_meV": 0, "valence_spin_splitting_coefficient_α_eV_Å": 0, "conduction_spin_splitting_meV": 0, "conduction_spin_splitting_coefficient_α_eV_Å": 0}, "structure": {"cell": {"a": 6.127, "b": 7.178, "c": 7.694, "alpha": 111.05, "beta": 93.26, "gamma": 92.07}, "sites": [["C", "2i", 0.0645, 0.1641, 0.2921], ["C", "2i", 0.0766, 0.6753, 0.3491], ["C", "2i", 0.1273, 0.2445, 0.6195], ["C", "2i", 0.1412, 0.756, 0.6808], ["C", "2i", 0.2004, 0.1631, 0.4411], ["C", "2i", 0.2106, 0.6764, 0.5004], ["C", "2i", 0.2826, 0.7577, 0.8468], ["H", "2i", 0.1201, 0.1057, 0.1523], ["H", "2i", 0.1281, 0.6131, 0.2086], ["H", "2i", 0.1809, 0.7117, 0.9395], ["H", "2i", 0.3596, 0.1018, 0.4214], ["H", "2i", 0.3445, 0.9131, 0.9265], ["H", "2i", 0.368, 0.6117, 0.4776], ["H", "2i", 0.4362, 0.3411, 0.1048], ["O", "2i", 0.2007, 0.3183, 0.9349], ["O", "2i", 0.4463, 0.1724, 0.7503], ["O", "2i", 0.4568, 0.6322, 0.7893], ["N", "2i", 0.2675, 0.245, 0.7763]], "relaxed_in": "r²SCAN+rVV10", "starting_structure": "a measured one from the Crystallography Open Database"}, "ground_state": {"method": "r²SCAN+rVV10", "program": "dft", "energy_above_hull_meV_per_atom": 388, "magnetic_order": "none"}, "notes_on_the_results": {"notes": ["Without the coupling, neither edge is a threefold level that lies clear of the other bands, so no split-off energy is given.", "The remaining notes are on the crystal's structure and ground state.", "Its volume ends 6% smaller than in the measured structure from which it began. The calculation leaves out thermal and zero-point expansion."]}, "run_times": {"this_property": ["r²SCAN single point, 2 runs (36 atoms): 6 s (36 k-points) and 11 s (120 k-points) on 16 vCPUs (AMD EPYC).", "r²SCAN single point with band energies, 3 runs (36 atoms, 36 k-points): from 8 s (bands at 30 k-points) to 9 s (bands at 60 k-points) on 16 vCPUs (AMD EPYC), summing to 26 s.", "r²SCAN+SOC single point with band energies (36 atoms, 36 k-points, with a search for the band edges over many further k-points): 16 s on 16 vCPUs (AMD EPYC).", "Together these used 16 vCPU-minutes."]}}